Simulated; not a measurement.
{"formula": "Y4Sc3", "space_group": "C2/m", "property": "orbital make-up of the electronic states", "method": {"name": "r²SCAN, with Löwdin's projections of the states", "program": "our DFT code", "known_error": "In our tests on 61 crystals, our DFT code and VASP agreed within 0.05 eV on a centre and 1 point on a share nine times in ten, but another choice of orbitals often changes a share by 10 to 60% of itself, and typically moves a centre by 0.1 eV, or by 0.3 for an early metal's d and 0.7 for a metal's p."}, "notes": ["Our DFT code projects the states on free atoms' orbitals, made orthogonal by Löwdin's method, and our own script averages over energy, so counts and shares are approximate.", "A shell's centre is the mean energy of the middle 80% of its filled states, over all its element's atoms, and its marks are the means around their 10% and 90% points. Its count includes its share of the bonds, so a formally empty shell has one too.", "Energies are from the Fermi level, and states are counted down to −17 eV. A shell may have gaps between its marks, so its centre is a mean and needn't be a level. Weight in a distant band can pull a mark far out, and the centre too.", "Densities of states are of both spins, and are converged to about 5%, except beside narrow peaks and in dips. Those at the Fermi level are averaged over about 0.1 eV, so beside a steep edge they take in its tail.", "The rest of the states lies in shells that aren't named, such as most elements' outer s, or in no orbital, as between the atoms. Most metals' empty p shells aren't projected on, so their neighbours' counts and shares take in part of that weight.", "The d shells of Y and Sc are wide enough to take in part of the neighbours' states, so their weight in the filled states and at the Fermi level can be too high.", "The remaining notes are on the crystal's structure and ground state.", "r²SCAN can give a metal moments that are too large, or that the real one lacks, and can choose the wrong order."], "values": {"filled_shells": {"Y 4d": {"electrons_per_atom": 2.2, "centre_eV": -0.94, "lower_mark_eV": -2.1, "upper_mark_eV": -0.2}, "Sc 3d": {"electrons_per_atom": 1.7, "centre_eV": -0.79, "lower_mark_eV": -1.8, "upper_mark_eV": -0.2}}, "states_at_the_fermi_level_per_eV_per_atom": 1.21, "mean_states_per_eV_per_atom_in_ranges_from_the_fermi_level": {"−1.5 to 0 eV": 1.23, "−0.3 to 0 eV": 1.24, "0 to 0.3 eV": 1.12, "0 to 1.5 eV": 1.63}, "shares_at_the_fermi_level_percent": {"Y 4d": 43, "Sc 3d": 39, "the rest": 18}, "states_at_the_fermi_level_per_eV_per_atom_of_its_element": {"Y 4d": 0.91, "Sc 3d": 1.1}}, "structure": {"cell": {"a": 11.135, "b": 5.104, "c": 7.377, "beta": 94.93}, "sites": [["Y", "4i", 0.1452, 0, 0.4246], ["Y", "4i", 0.4317, 0, 0.2754], ["Sc", "2a", 0, 0, 0], ["Sc", "4i", 0.2814, 0, 0.8604]], "relaxed_in": "r²SCAN", "starting_structure": "a calculated one from the Alexandria database"}, "ground_state": {"method": "r²SCAN", "program": "our DFT code", "energy_above_hull_meV_per_atom": 96, "magnetic_order": "antiferromagnetic"}, "notes_on_the_results": {"notes": ["Within 1.5 eV of the Fermi level the density of states, per eV and atom and averaged over about 0.1 eV, is highest (2.32) at +1.10 eV. Within 1.5 eV of the Fermi level it is lowest (0.92) at −1.45 eV."]}, "run_times": {"this_property": ["Our DFT code, r²SCAN single point with density of states, 2 runs (14 atoms, 140 k-points, 702-point k-mesh for the density of states, spin-polarised): 52 s to 5.1 min each on 16 vCPUs."]}}